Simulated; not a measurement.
{"formula": "Li2PbGeBr6", "space_group": "R3", "property": "band gap", "method": {"name": "HSE06, without phonons or spin–orbit coupling, but for the values that name the coupling", "program": "dft", "known_error": "In our tests on 56 compounds of Tl, Pb or Bi, HSE06 without spin–orbit coupling missed the measured gap by 0.5 eV on average, and was usually too wide."}, "notes": ["HSE06's band edges were sought on its k-mesh, at points where the ground state's bands lie at or near their edges, and where its own levels pointed to a narrower gap. So a place that symmetry doesn't fix is usually taken from those bands, and is only rough.", "The change that spin–orbit coupling makes to the gap is from HSE06 made self-consistent with it.", "If this is a halide perovskite, its gap with the coupling is far too narrow: in our tests by 0.5 eV with germanium, and in static cubic cells by 1.1 to 2.1 with tin and 1.5 with lead.", "Coordinates of k are in the reciprocal axes of the conventional cell."], "structure": {"cell": {"a": 7.114, "c": 19.051}, "sites": [["Li", "3a", 0, 0, 0], ["Li", "3a", 0, 0, 0.4831], ["Pb", "3a", 0, 0, 0.1874], ["Ge", "3a", 0, 0, 0.6731], ["Br", "9b", 0.0067, 0.3726, 0.7519], ["Br", "9b", 0.0113, 0.6078, 0.2549]], "relaxed_in": "r²SCAN+rVV10", "starting_structure": "a calculated one from the Alexandria database"}, "values": {"band_gap_eV": 3.67, "gap_type": "indirect", "valence_top_at": "Γ", "conduction_bottom_at": "near k = (0.34, −0.27, 0.49)", "least_direct_gap_eV": 3.79, "least_direct_gap_at": "near k = (0, 0.06, 0.11)", "band_gap_with_spin_orbit_eV": 3.08, "least_direct_gap_with_spin_orbit_eV": 3.11}, "ground_state": {"method": "r²SCAN+rVV10", "program": "dft", "energy_above_hull_meV_per_atom": 30, "band_gap_eV": 3.2, "band_gap_with_spin_orbit_eV": 2.63, "magnetic_order": "none"}, "run_times": {"this_property": ["HSE06 single point with band energies, 2 runs (10 atoms): 21 s (25 k-points, bands at 5 k-points) and 24 s (16 k-points, bands at 4 k-points) on 16 vCPUs (Intel Xeon).", "HSE06+SOC single point with band energies (10 atoms, 16 k-points, bands at 4 k-points): 3.2 min on 16 vCPUs (Intel Xeon).", "Together these used 64 vCPU-minutes."]}}